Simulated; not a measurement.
{"formula": "La2Sc2Ge2O", "space_group": "I4/mmm", "property": "optical response and colour of a metal", "method": {"name": "r²SCAN", "program": "dft", "known_error": "In our tests on 21 metals, its reflectance near 633 nm missed the measured one by 4 percentage points in the median, but by 19 to 28 in copper, TiN and AuAl₂, and in an earlier test by 38 in VN."}, "notes": ["The spectrum is that of independent particles, without local fields or spin–orbit coupling. The free electrons' damping isn't calculated, but taken as 0.1 eV. The transitions between bands are smeared by 0.1 eV, and their lifetimes, which would smooth peaks and dips, are left out.", "A reflectance is a flat surface's at normal incidence, and the colour is that of its mirror reflection in daylight. They and ε are means over polarisations. The film is free-standing and has that mean ε, and the sunlight is AM1.5G. The sphere is far smaller than the wavelength, and a value for a range is a mean over photon energy. The dip is the lowest clear local minimum from 390 to 750 nm, and its place is only rough.", "These are the figures of the magnetic order that is given, and can change much with that order. The plasma energy and colour can be far off if the moments are false. r²SCAN misplaces the f levels of La, so the transitions from or to them are unreliable.", "The lowest plasmon is taken as the first energy at which ε₁ rises through zero with an ε₂ under 2, or under 5 if that zero is sharp. The strongest peak of energy loss can lie far higher. Over 8 eV ε₁ often grazes zero, so the plasmon can be many eV wide, and another zero could have counted. Its energy hasn't been tested against measurement.", "The remaining notes are on the crystal's structure and ground state.", "r²SCAN can give a metal moments that are too large, or that the real one lacks, and can choose the wrong order."], "values": {"unscreened_plasma_energy_of_free_electrons_eV": 2.13, "least_unscreened_plasma_energy_over_polarisations_eV": 1.58, "polarisation_of_plasmon_and_onset": "across c", "lowest_plasmon_eV": 13.3, "interband_onset_eV": null, "reflectance_percent": {"450 nm": 40, "550 nm": 42, "633 nm": 45, "650 nm": 46}, "permittivity_at_633_nm": {"ε1": 4.4, "ε2": 16}, "dip_in_reflectance": {"wavelength_nm": 400, "reflectance_percent": 38}, "interband_ε2": {"0.5 eV": 28, "0.75 eV": 15, "1 eV": 15, "1.25 eV": 15, "1.5 eV": 15, "2 eV": 15, "3 eV": 11, "5 eV": 7.7}, "colour_CIELAB": {"L*": 71, "a*": 3, "b*": 3, "C*": 4}, "sunlight_absorbed_by_an_opaque_piece_percent": 56, "daylight_through_a_10_nm_film_percent": 34, "width_of_hyperbolic_range_eV": 0.0, "absorption_of_a_small_sphere_in_water_um2_per_um3": {"400 to 700 nm": 15, "700 to 1350 nm": 5.5}, "mean_interband_ε2_from_800_to_2500_nm": 16}, "structure": {"cell": {"a": 4.327, "c": 16.38}, "sites": [["La", "4e", 0, 0, 0.174], ["Sc", "4c", 0, 0.5, 0], ["Ge", "4e", 0, 0, 0.3798], ["O", "2a", 0, 0, 0]], "relaxed_in": "r²SCAN", "starting_structure": "a calculated one from the Alexandria database"}, "ground_state": {"method": "r²SCAN", "program": "dft", "energy_above_hull_meV_per_atom": 0, "magnetic_order": "ferromagnetic"}, "notes_on_the_results": {"notes": ["The free electrons' plasma energy is 2.13 eV (2.4 across c and 1.6 along c). The plasmon is given for light polarised across c, where the crystal conducts best. That polarisation's ε₁ first rises through zero at 0.73 eV, but with an ε₂ of 14 that is too damped to count as a plasmon. The lowest zero that is sharp, or has little loss, is the plasmon at 13.30 eV.", "For light polarised across c, the ε₂ of the transitions between bands is already over 1 at 0.3 eV, the lowest energy that is looked at, so no onset is given. A clear window, in which it stays under 1 just above the plasmon, is looked for only where the plasmon lies under 5 eV.", "At 633 nm, depending on the polarisation, it reflects 48% across c and 40% along c, a contrast of 9 points by the unrounded values.", "The absorption of a small sphere of it in water has no strong, clear peak between 0.5 and 5 eV, but rises to 52 μm² per μm³ by 5 eV. The sphere's plasmon needs ε₁ near −3.5 and a small ε₂.", "From 0.3 eV, the lowest energy that is looked at, to 0.72 eV, ε₁ is negative for one polarisation and positive for another, and that is the widest of several such stretches. But to count as hyperbolic it has to be larger in size than ε₂ in both, and no such range is 0.05 eV wide. Within that stretch it comes nearest at 0.43 eV, where ε is −14 + 41i across c and 10 + 29i along c."]}, "run_times": {"this_property": ["r²SCAN single point with independent-particle optics (7 atoms, 576 k-points, 78 empty bands, spin-polarised): 35 min on 4 vCPUs (AMD EPYC)."]}}